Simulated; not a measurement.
{"formula": "K2WCl6", "space_group": "C2/m", "property": "magnetic ground state among collinear orders", "method": {"name": "r²SCAN+U+rVV10 (U = 3 eV on W)", "program": "dft", "known_error": "On oxides and halides with a U in our tests, it told rightly whether a magnet has a net moment or is an antiferromagnet in 158 of 184, missed measured ordered moments by 0.3 μB on average, and gave an order to 10 of 11 that really have none. Its competing phases and elements may have used one too. Put on one zero, their energies agreed within 0.13 meV per atom in nine of ten, but about one magnetic run in fifty ended in another state."}, "notes": ["The moments are spins alone, and a site's is that within a sphere whose radius is about 0.4 of its atom's shortest bond. That holds only a third to three quarters of a 4d or 5d ion's spin.", "The values with spin–orbit coupling rest on a further run, with no atom moved and the spins started along c. All the others leave it out.", "The magnetic orders were compared without spin–orbit coupling, which is strong on W, and can change which is lowest.", "With a U, an order of the d orbitals can distort a crystal far more than it really does."], "caution": "Some of these results are doubtful; see the notes after them.", "structure": {"cell": {"a": 11.805, "b": 6.932, "c": 7.177, "beta": 126.92}, "sites": [["K", "4i", 0.2476, 0, 0.7411], ["W", "2a", 0, 0, 0], ["Cl", "4i", 0.2487, 0, 0.299], ["Cl", "8j", 0.029, 0.2426, 0.7924]], "relaxed_in": "r²SCAN+U+rVV10 (U = 3 eV on W)", "starting_structure": "a calculated one from the Materials Project"}, "values": {"magnetic_order": "antiferromagnetic", "kind_of_order_is_decided_in_this_method": true, "net_moment_μB_per_formula_unit": 0.0, "site_moments_μB": {"W": [1.25, -1.25]}, "with_spin_orbit": {"sizes_of_spin_moments_μB": {"W": 1.21}}, "without_it_on_the_same_k_points": {"sizes_of_spin_moments_μB": {"W": 1.25}}, "list_of_orders": [{"order": "the ground state's order (spins opposed in half of the W–W pairs at 6.84 Å, half at 6.89 Å, all at 6.93 Å and all at 7.18 Å)", "energy_meV_per_magnetic_atom": -2.9}, {"order": "spins opposed in half of the W–W pairs at 6.84 Å, half at 6.89 Å, all at 6.93 Å and none at 7.18 Å", "energy_meV_per_magnetic_atom": -2.0}, {"order": "spins opposed in none of the W–W pairs at 6.84 Å, all at 6.89 Å, none at 6.93 Å and all at 7.18 Å", "energy_meV_per_magnetic_atom": -1.7}, {"order": "spins opposed in all of the W–W pairs at 6.84 Å, none at 6.89 Å, none at 6.93 Å and all at 7.18 Å", "energy_meV_per_magnetic_atom": -0.2}, {"order": "parallel spins", "energy_meV_per_magnetic_atom": 0}]}, "ground_state": {"method": "r²SCAN+U+rVV10", "program": "dft", "energy_above_hull_meV_per_atom": 0}, "notes_on_the_results": {"notes": ["By their coarse meshes of k-points, the list's energies can be several meV off.", "The crystal's relaxation began in space group Fm-3m with 9 atoms in the primitive cell, and didn't keep that symmetry.", "Spins are opposed in half of the W–W pairs at 6.84 Å and in half at 6.89 Å. The spins form alternating (1 1 −1) layers, 5.0 Å apart. In the usual cubic axes of the undistorted crystal, they are (100) layers.", "This is the lowest state found from seven collinear starts. The list's distances and energies, per W, are from rougher runs with fewer k-points, on the structure relaxed from parallel spins. With the full k-points, and relaxed only where that promised a gain, this state lies 2.9 meV per W below parallel spins. Relaxing this order promised next to no gain, so its structure is the one to which the parallel start relaxed. The list leaves out further states, from −0.1 up.", "The electrons with a U may settle in several states, and this is the lowest that a search found in this cell. The orbitals with a U have less symmetry than the starting structure, and the atoms were free to follow. A run that starts from free atoms' orbitals, with high parallel spins, ends instead in a metal. Before DFT's relaxation, which may have begun from a structure that a learned potential had relaxed, that lies 44 meV per atom above the lowest state that a search of the orbitals finds.", "The gap in r²SCAN+U+rVV10 may be too narrow, but a U on Mo or W can also open a gap in a crystal that is really a metal."]}}